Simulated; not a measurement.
{"formula": "KHgNiCl6", "space_group": "C2", "property": "magnetic ground state among collinear orders", "method": {"name": "r²SCAN+U+rVV10 (U = 2.4 eV on Ni)", "program": "dft", "known_error": "On oxides and halides with a U in our tests, it told rightly whether a magnet has a net moment or is an antiferromagnet in 158 of 184, missed measured ordered moments by 0.3 μB on average, and gave an order to 10 of 11 that really have none. Its competing phases and elements may have used any of our builds. Put on one zero, their energies agreed within 0.13 meV per atom in nine of ten, but about one magnetic run in fifty ended in another state."}, "notes": ["The moments are spins alone, and a site's is that within a sphere whose radius is about 0.4 of its atom's shortest bond.", "A label such as Cl1 counts that element's sites, in the structure's order.", "The values with spin–orbit coupling rest on a further run, with no atom moved and the spins started along c. All the others leave it out.", "In our tests on five chlorides and bromides, the gap in r²SCAN with a U was up to 1.5 eV too narrow."], "caution": "Some of these results are doubtful; see the notes after them.", "structure": {"cell": {"a": 6.736, "b": 10.764, "c": 6.71, "beta": 92.98}, "sites": [["K", "2a", 0, 0, 0], ["Hg", "2b", 0, 0.6756, 0.5], ["Ni", "2b", 0, 0.3321, 0.5], ["Cl", "4c", 0.1273, 0.4933, 0.7134], ["Cl", "4c", 0.1652, 0.195, 0.721], ["Cl", "4c", 0.2076, 0.8283, 0.7042]], "relaxed_in": "r²SCAN+U+rVV10 (U = 2.4 eV on Ni)", "starting_structure": "a calculated one from the Alexandria database"}, "values": {"magnetic_order": "ferromagnetic", "kind_of_order_is_decided_in_this_method": false, "net_moment_μB_per_formula_unit": 1.0, "magnetisation_T": 0.048, "site_moments_μB": {"Hg": -0.12, "Ni": 1.62, "Cl1": -0.12, "Cl3": -0.07}, "with_spin_orbit": {"sizes_of_spin_moments_μB": {"Ni": 1.62}, "net_spin_moment_μB_per_formula_unit": 1.01}, "without_it_on_the_same_k_points": {"sizes_of_spin_moments_μB": {"Ni": 1.62}, "net_spin_moment_μB_per_formula_unit": 1.0}, "list_of_orders": [{"order": "spins opposed in none of the Ni–Ni pairs at 6.35 Å and all at 6.71 Å", "energy_meV_per_magnetic_atom": -0.2}, {"order": "spins opposed in none of the Ni–Ni pairs at 6.35 Å and half at 6.71 Å", "energy_meV_per_magnetic_atom": -0.1}, {"order": "parallel spins", "energy_meV_per_magnetic_atom": 0}, {"order": "spins opposed in half of the Ni–Ni pairs at 6.35 Å and all at 6.71 Å", "energy_meV_per_magnetic_atom": 0.4}, {"order": "spins opposed in all of the Ni–Ni pairs at 6.35 Å and none at 6.71 Å", "energy_meV_per_magnetic_atom": 2.0}]}, "ground_state": {"method": "r²SCAN+U+rVV10", "program": "dft", "energy_above_hull_meV_per_atom": 113}, "notes_on_the_results": {"notes": ["By their coarse meshes of k-points, the list's energies can be several meV off.", "The magnetic order is undecided, since the lowest states are too close to rank with confidence. One of them has opposed spins and no net moment, and the values are for another.", "No state is clearly lower than this one, of those found from 12 collinear starts. The list's distances and energies, per Ni, are from rougher runs with fewer k-points, on the structure relaxed from parallel spins. With the full k-points, and relaxed only where that promised a gain, the best other state lies 0.2 meV per Ni lower. That is so slight that parallel spins are shown by convention. The list leaves out further states, from +0.5 up.", "The electrons with a U may settle in several states, and this is the lowest that a search found in this cell."]}}